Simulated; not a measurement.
{"material": "amorphous Si₅₀B₃₅P₁₅ oxide", "nominal_atomic_percent": {"B": 12.07, "O": 65.52, "P": 5.17, "Si": 17.24}, "how_its_cells_were_made": "The learned potential PET-MAD-S 1.6 cooled 6 melts of about 100 atoms (starting temperature 4200 to 4500 K) at 120 K/ps, with its pressure corrected to DFT's, to 45% of their starting temperature, and then to 300 K in a few ps. VASP, in r²SCAN+rVV10 without spin, then relaxed each glass's atoms and volume at 0 K. Springs kept the hot anions from pairing. So fast a quench leaves more disorder than a real glass has, and the composition may really crystallise or unmix.", "cell": "Number 4 of 6. One cell's values scatter about the glass's.", "atoms_in_the_cell": {"B": 13, "O": 66, "P": 5, "Si": 17}, "structure": {"method": "A learned potential's quench, last relaxed in r²SCAN+rVV10 by our DFT code.", "cubic_cell_side_angstrom": 11.209, "positions_angstrom": {"B": [[6.49, 7.62, 3.38], [1.92, 8.56, 11.19], [10.31, 6.47, 4.92], [5.71, 3.79, 2.99], [3.18, 8.85, 9.01], [1.11, 5.73, 3.89], [6.24, 3.94, 5.3], [2.34, 1.45, 3.56], [2.12, 2.26, 9.75], [9.46, 4.52, 0.7], [4.65, 8.05, 7.38], [9.23, 1.11, 8.99], [0.51, 5.1, 11.07]], "O": [[0.45, 2.02, 6.76], [2.96, 2.08, 6.46], [9.82, 3.88, 2.18], [4.07, 9.3, 4.45], [9.74, 3.17, 4.56], [6.86, 3.58, 2.29], [6.76, 10.1, 10.2], [6.43, 6.06, 0.83], [7.54, 1.34, 1.11], [5.85, 4.54, 4.14], [4.28, 1.17, 0.8], [6.97, 10.84, 7.78], [3.06, 4.71, 5.61], [7.51, 4.1, 5.78], [9.64, 7.19, 5.83], [3.39, 2.68, 10.01], [6.62, 10.24, 1.56], [10.56, 4.42, 11.05], [2.38, 8.88, 7.77], [3.87, 4.37, 7.8], [2.13, 6.2, 3.16], [7.75, 1.64, 5.37], [0.79, 10.61, 8.86], [6.53, 8.41, 4.51], [2.31, 1.95, 2.31], [5.39, 8.95, 6.61], [0.55, 4.45, 3.7], [1.7, 7.83, 1.1], [7.68, 7.25, 2.83], [9.13, 5.89, 1.01], [5.29, 7.31, 2.81], [9.42, 2.78, 7.15], [8.6, 10.42, 5.73], [1.8, 6.14, 7.52], [5.36, 1.01, 9.52], [4.46, 8.37, 8.68], [5.24, 8.36, 0.41], [5.86, 3.03, 11.07], [1.3, 2.86, 8.9], [9.49, 0.08, 8.09], [1.24, 5.21, 1.01], [10.23, 1.97, 9.28], [8.41, 3.72, 0.2], [5.72, 1.03, 2.8], [11.16, 9.19, 6.74], [8.78, 8.78, 7.73], [4.25, 6.88, 6.79], [10.7, 7.06, 8.28], [0.45, 6.55, 4.78], [1.01, 5.7, 9.95], [3.2, 10.37, 9.51], [1.74, 1.05, 10.45], [7.88, 8.2, 0.42], [9.59, 5.59, 4.09], [6.07, 10.75, 5.09], [10.97, 4.49, 7.89], [3.75, 6.17, 1.03], [7.96, 0.1, 3.28], [1.35, 1.52, 4.56], [4.51, 3.26, 2.62], [5.33, 3.14, 5.96], [2.56, 8.12, 10.1], [1.76, 11.12, 6.45], [1.42, 9.91, 0.01], [3.58, 0.98, 3.84], [8.0, 1.18, 9.6]], "P": [[1.63, 1.4, 6.07], [5.37, 9.33, 5.1], [6.92, 0.4, 2.16], [1.83, 10.81, 10.02], [10.21, 4.25, 3.56]], "Si": [[7.85, 6.78, 1.25], [7.57, 0.12, 4.9], [8.44, 10.31, 7.35], [8.63, 2.93, 5.8], [3.22, 5.66, 6.99], [4.06, 1.69, 2.37], [6.72, 0.21, 9.28], [5.12, 6.95, 1.23], [0.51, 5.8, 8.43], [10.09, 8.02, 7.16], [3.84, 3.48, 6.42], [6.62, 9.19, 0.27], [2.23, 6.35, 1.54], [7.17, 2.98, 0.81], [10.93, 2.86, 8.09], [1.22, 9.89, 7.42], [4.7, 1.97, 10.66]]}}, "density": {"method": "The volume that VASP's r²SCAN+rVV10 gave after the learned potential's quench.", "known_error": "It was 4% from the measured density (root mean square) in 45 oxide glasses and dense films.", "g_per_cm3": 2.16}, "thermal_conductivity": {"method": "Calculated by the harmonic theory of Allen and Feldman, in r²SCAN+rVV10 without spin, by our plane-wave PAW DFT code. That relaxed the cell's atoms again at its volume, to 0.003 eV/Å, and found its force constants by perturbation theory, at 500 eV and Γ. They were interpolated to 4×4×4 wavevectors, with the long-ranged forces of the Born charges. A mode's diffusivity sums its couplings to the others by the heat flux, and we gave that sum's delta function a Gaussian's standard deviation of 1.7 meV, which is four spacings of the lower half of the modes. The modes have Bose–Einstein statistics, and the structure is frozen at every temperature. Anharmonicity, the long free paths of sound waves, any electrons' heat and a film's interfaces are left out.", "known_error": "It usually reads low, and it failed its check on films. For about 55 bulk oxide glasses at room temperature, it gave a median 0.8 of the measured value, and 0.65 to 1.1 for eight in ten. About a quarter of those were measured as diffusivities, which we multiplied by our own heat capacities. For 19 oxide and nitride films the median was 0.8 too, but that range was 0.5 to 1.6, and it predicted the changes between one laboratory's films no better than assuming none. In–Zn and In–Ga–Zn oxides read 0.45 to 0.75, and no oxide of Hf or Zr could be checked. Other temperatures are nearly unchecked, and the cold values can be much lower still, as Si₃N₄'s was at 100 K.", "at_300_k_w_per_m_k": 0.686, "along_x_y_and_z_at_300_k_w_per_m_k": [0.669, 0.733, 0.656], "by_temperature_w_per_m_k": {"100 K": 0.332, "150 K": 0.461, "200 K": 0.556, "250 K": 0.629, "300 K": 0.686, "400 K": 0.769, "500 K": 0.823, "600 K": 0.86}}, "dielectric_response": {"method": "Perturbation theory in r²SCAN+rVV10 by our DFT code, on a shifted 2×2×2 mesh, with the ions' part from the harmonic modes at Γ. One soft mode can dominate that part in a cell.", "known_error": "These weren't themselves checked against measurements. In 356 oxide cells both constants were a median 2% above those of a method in VASP, whose static constant erred by about 25% against measured oxides. That one was 1.6 to 1.8 times too high for five of nine films with much La or Zr, and only 0.4 to 0.6 of the four highest measured constants, those of Nb₂O₅, SrTa₂O₆, LaLuO₃ and a bismuth borate.", "electronic_dielectric_constant": 2.15, "static_dielectric_constant": 3.76, "mean_born_charges_e": {"B": 2.23, "O": -1.52, "P": 3.41, "Si": 3.2}}, "run_times": ["r²SCAN+rVV10 relaxation, perturbation theory with a field and Allen–Feldman sums in our DFT code (101 atoms): 390 s on 16 vCPUs (AMD EPYC)."]}